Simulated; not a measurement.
{"formula": "Ta2AuC", "space_group": "P6_3/mmc", "property": "orbital make-up of the electronic states", "method": {"name": "r²SCAN, with Löwdin's projections of the states", "program": "our DFT code", "known_error": "In our tests on 61 crystals, our DFT code and VASP agreed within 0.05 eV on a centre and 1 point on a share nine times in ten, but another choice of orbitals often changes a share by 10 to 60% of itself, and typically moves a centre by 0.1 eV, or by 0.3 for an early metal's d and 0.7 for a metal's p."}, "notes": ["Our DFT code projects the states on free atoms' orbitals, made orthogonal by Löwdin's method, and our own script averages over energy, so counts and shares are approximate.", "A shell's centre is the mean energy of the middle 80% of its filled states, over all its element's atoms, and its marks are the means around their 10% and 90% points. Its count includes its share of the bonds, so a formally empty shell has one too.", "Energies are from the Fermi level, and states are counted down to −12 eV, or −17 for Ta 5d and C 2p. A shell may have gaps between its marks, so its centre is a mean and needn't be a level. Weight in a distant band can pull a mark far out, and the centre too.", "Densities of states are of both spins, and are converged to about 5%, except beside narrow peaks and in dips. Those at the Fermi level are averaged over about 0.1 eV, so beside a steep edge they take in its tail.", "The rest of the states lies in shells that aren't named, such as most elements' outer s, or in no orbital, as between the atoms. Most metals' empty p shells aren't projected on, so their neighbours' counts and shares take in part of that weight.", "These states are calculated without spin–orbit coupling, which would split Au 5d and Ta 5d."], "structure": {"cell": {"a": 3.14, "c": 13.8}, "sites": [["Ta", "4f", "1/3", "2/3", 0.5867], ["Au", "2c", "1/3", "2/3", 0.25], ["C", "2a", 0, 0, 0]], "relaxed_in": "r²SCAN", "starting_structure": "a calculated one, made by putting other elements into a structure from the Materials Project or the Crystallography Open Database and relaxing it with the learned potential PET-OMat"}, "values": {"filled_shells": {"Ta 5d": {"electrons_per_atom": 3.9, "centre_eV": -3.52, "lower_mark_eV": -8.3, "upper_mark_eV": -0.6}, "Au 5d": {"electrons_per_atom": 9.5, "centre_eV": -4.98, "lower_mark_eV": -6.2, "upper_mark_eV": -3.1}, "C 2p": {"electrons_per_atom": 3.3, "centre_eV": -5.19, "lower_mark_eV": -7.2, "upper_mark_eV": -3.4}}, "states_at_the_fermi_level_per_eV_per_atom": 0.48, "mean_states_per_eV_per_atom_in_ranges_from_the_fermi_level": {"−1.5 to 0 eV": 0.53, "−0.3 to 0 eV": 0.5, "0 to 0.3 eV": 0.44, "0 to 1.5 eV": 0.35}, "shares_at_the_fermi_level_percent": {"Ta 5d": 74, "Au 5d": 8, "C 2p": 4, "the rest": 13}, "states_at_the_fermi_level_per_eV_per_atom_of_its_element": {"Ta 5d": 0.7, "Au 5d": 0.16, "C 2p": 0.085}}, "ground_state": {"method": "r²SCAN", "program": "our DFT code", "energy_above_hull_meV_per_atom": 33, "magnetic_order": "none"}, "notes_on_the_results": {"notes": ["Within 1.5 eV of the Fermi level the density of states, per eV and atom and averaged over about 0.1 eV, is highest (0.87) at −1.35 eV. It stays above half of that from −1.68 to −0.78 eV, which reaches beyond those 1.5 eV. Within 1.5 eV of the Fermi level it is lowest (0.19) at +1.00 eV."]}, "run_times": {"this_property": ["Our DFT code, r²SCAN single point with density of states (8 atoms, 507 k-points, 2,880-point k-mesh for the density of states): 30 s on 4 vCPUs (Intel Xeon)."]}}